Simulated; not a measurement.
{"formula": "VCoAs", "space_group": "F-43m", "property": "plasma frequency and Fermi velocity", "method": {"name": "r²SCAN", "program": "The DFT code and BoltzTraP2 26.3.1", "known_error": "In our tests on 28 metals, its plasma frequencies missed the measured ones by 13% in the median and were mostly too high, most of all in the magnets Fe and FeSn, at 1.7 and 2.6 times the measured."}, "notes": ["BoltzTraP2 interpolated the bands from 413 irreducible k-points. The sums over the Fermi surface are at 300 K, without spin–orbit coupling. The plasma frequency is Drude's, unscreened. All electrons are taken to have one mean free path λ, which isn't calculated. Correlations that make electrons heavier are left out.", "These are the figures of the magnetic order that is given, and can change much with that order.", "The remaining notes are on the crystal's structure and ground state.", "r²SCAN puts the magnetic metals Cr, Fe and Co too low in energy beside many of their compounds, so one that has been made can seem unstable, most of all where that element is among its competing phases.", "r²SCAN can give a metal moments that are too large, or that the real one lacks, and can choose the wrong order."], "caution": "The crystal's structure or ground state is in some doubt; see the notes after the results.", "values": {"plasma_frequency_eV": 2.34, "rms_fermi_velocity_1e5_m_per_s": 1.95, "resistivity_times_mean_free_path_1e-16_ohm_m2": 18.7, "spin_polarisation_of_current_percent": 100}, "structure": {"cell": {"a": 5.507}, "sites": [["V", "4a", 0, 0, 0], ["Co", "4c", 0.25, 0.25, 0.25], ["As", "4b", 0.5, 0.5, 0.5]], "relaxed_in": "r²SCAN", "starting_structure": "a calculated one from the Open Quantum Materials Database"}, "ground_state": {"method": "r²SCAN", "program": "dft", "energy_above_hull_meV_per_atom": 69, "magnetic_order": "ferrimagnetic"}, "notes_on_the_results": {"notes": ["The mean plasma frequency is 2.34 eV for the majority spin and 0.01 eV for the minority spin, which add in squares. In these sums the two spins have 0.77 and 0.00 states per eV and atom. With one relaxation time, the current's spin polarisation is 100%, in favour of the majority spin.", "The remaining notes are on the crystal's structure and ground state.", "The crystal lies 69 meV per atom above another structure of this formula, one from the Materials Project in space group Pnma."]}, "run_times": {"this_property": ["r²SCAN single point with band energies, 5 runs (3 atoms, 17×17×17 k-mesh, spin-polarised): from 16 s (bands at 72 k-points) to 51 s (bands at 320 k-points) on 4 vCPUs (Intel Xeon), summing to 2.9 min.", "BoltzTraP2, band interpolation and Boltzmann transport, 3 runs (3 atoms, 6 bands): from 4 s (72 irreducible k-points) to 10 s (413 irreducible k-points) on 4 vCPUs (AMD EPYC), summing to 18 s.", "Together these used 13 vCPU-minutes."]}}